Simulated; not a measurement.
{"formula": "KMgP3O9", "space_group": "P-6c2", "property": "electric field gradients and quadrupole couplings", "method": {"name": "r²SCAN", "program": "dft", "known_error": "In our tests on 74 crystals, 83 quadrupole couplings of various elements lay typically 10% from the measured ones, and within 25% four times in five, though small ones can be far off."}, "notes": ["The gradients are for atoms at rest. Vzz is the tensor's principal value of largest size. A coupling is the size of eQVzz/h, for the isotope's tabulated quadrupole moment Q (Stone, IAEA, INDC(NDS)-0833, 2021). A site's number counts its element's sites in the structure's order.", "The remaining notes are on the crystal's structure and ground state.", "A real form can lie above another if it is made at high pressure or temperature. DFT can also misrank two forms, as r²SCAN puts rutile above anatase, and hcp Co above bcc.", "The gap in r²SCAN is typically 20 to 30% too narrow, by our tests."], "caution": "Some of these results are doubtful; see the notes after them.", "structure": {"cell": {"a": 6.623, "c": 9.822}, "sites": [["K", "2a", 0, 0, 0], ["Mg", "2c", "1/3", "2/3", 0], ["P", "6k", 0.4416, 0.049, 0.25], ["O", "6k", 0.4275, 0.2839, 0.25], ["O", "12l", 0.0741, 0.4115, 0.12]], "relaxed_in": "r²SCAN", "starting_structure": "a measured one from the Crystallography Open Database"}, "values": {"sites": {"K": {"Vzz_1e21_V_per_m2": 2.58, "asymmetry": 0.0, "isotope": "39K", "quadrupole_coupling_size_MHz": 3.77, "highest_NQR_line_MHz": 1.88}, "Mg": {"Vzz_1e21_V_per_m2": -0.194, "asymmetry": 0.0, "Vzz_axis": "along c", "isotope": "25Mg", "quadrupole_coupling_size_MHz": 0.934, "highest_NQR_line_MHz": 0.28}, "P": {"Vzz_1e21_V_per_m2": -7.73, "asymmetry": 0.9}, "O1": {"Vzz_1e21_V_per_m2": 13.8, "asymmetry": 0.46, "isotope": "17O", "quadrupole_coupling_size_MHz": 8.56, "highest_NQR_line_MHz": 2.47}, "O2": {"Vzz_1e21_V_per_m2": 8.7, "asymmetry": 0.3, "isotope": "17O", "quadrupole_coupling_size_MHz": 5.38, "highest_NQR_line_MHz": 1.59}}}, "ground_state": {"method": "r²SCAN", "program": "dft", "energy_above_hull_meV_per_atom": 6, "magnetic_order": "none"}, "notes_on_the_results": {"notes": ["Where the asymmetry is near 1, Vzz's sign and axis say little.", "The remaining notes are on the crystal's structure and ground state.", "The crystal lies 6 meV per atom above another structure of this formula, one from our own calculations in space group R3."]}, "run_times": {"this_property": ["r²SCAN single point with electric field gradients (28 atoms, 144 k-points): 30 s on 4 vCPUs (AMD EPYC)."]}}